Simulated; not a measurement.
{"subject": "Segregation of W in place of Al to the Σ11 (113)[1-10] symmetric tilt boundary of Al3Sc (L12)", "series": ["Guests in place of Al at the Σ11 (113)[1-10] symmetric tilt boundary of Al3Sc (L12), in which the guest changes", "W in place of Al at the grain boundaries of Al3Sc (L12), in which the boundary changes"], "method": "Plane-wave PAW r²SCAN, at a cutoff of 330 eV, with no spin–orbit coupling, zero-point energy or entropy. The periodic cell has 176 sites and one guest for every 1.11 nm² of the boundary, 10.0 Å from its images. Its size is fixed, and its second boundary, whose atoms are held, is 13.8 Å away. The learned potential PET-MAD proposed forms at the boundary from 55 starts. r²SCAN relaxed 6 of those forms, mostly the likeliest to be lowest. The perfect crystal, in a cell of 108 sites, was searched likewise. Throughout, the perfect crystal included, the guest replaces one Al atom. It may prefer another sort of site, which isn't compared here. A guest beside a vacancy wasn't tried, and a large one may lie lower there. Relaxations ran to 0.015 eV/Å, looser than the program's default, on 4 k-points with a Gaussian smearing of 0.25 eV. Each energy is a single point on 18 k-points, at a smearing of 0.15 eV, with a search for lower electronic states, extrapolated to no smearing. In those the program solves a few k-points and interpolates to the rest, which isn't its default, and the search's trials take a coarser mesh. The other cells' meshes are about as dense. The other methods are such single points on r²SCAN's lowest structures, scaled to their own volume of Al3Sc: PBEsol (330 eV, lengths × 0.9961) and RPBE (330 eV, lengths × 1.0128). Neighbours are an element's atoms up to 1.25 times as far as its nearest. A Bader charge is left out where the program warned that the basins are ill-defined. A segregation energy is a form's energy less that of the guest's lowest form in the perfect crystal, so a negative one means that the boundary binds it. Whether the guest would dissolve or precipitate isn't tested.", "known_errors": "In our tests on 6 cases in conducting compounds, twice the area moved the lowest segregation energy by 0.03 eV on average (3% of the mean size, and at most 0.05 eV), and the change in the work of separation by 0.02 eV on average (2% of the mean size, and at most 0.03 eV). Harder searches on other potentials found a form over 0.05 eV lower, in the bulk or at the boundary, in 1 of 20 random cases, and on the faces in 1 of 20. The wider cells were of NiAl, RuAl and TiN, the searches were in those, ZrN and TaN, and neither had a silicide or an antisite.", "lab_check": "Too few measurements could be compared to pass or fail our segregation energies in conducting compounds. Against the only one, a loosely measured free energy in NiAl, r²SCAN bound the guest too strongly, by 438% of the measured size.", "clean_boundary": {"method": "r²SCAN", "crystal": "L12", "sigma": 11, "disorientation_deg": 50.48, "energy_J_m2": 0.538, "excess_volume_A": 0.29, "work_of_separation_J_m2": 2.57, "roomiest_hole_radius_A": 2.23, "roomiest_hole_radius_in_the_bulk_A": 2.04, "repeat_in_coincidence_cells": 1, "found_by": "A search of 1,468 trials on interatomic potentials, ranked by the learned PET-MAD, varied the grains' slide, the boundary's number of atoms and its repeat, at the crystal's composition. r²SCAN relaxed the lowest candidates, and this is the lowest of those that ended soundly, or the simplest that ties with it."}, "in_the_perfect_crystal": [{"form": "in place of Al", "r²SCAN": {"site_without_the_guest": {"neighbours": "4 Sc at a mean 2.89 Å and 8 Al at a mean 2.89 Å", "Voronoi_volume_A3": 17.1}, "guest_to_neighbours_A": {"Al": [2.79, 2.79, 2.79, 2.79, 2.8, 2.8, 2.8, 2.8], "Sc": [2.92, 2.92, 2.92, 2.92]}, "guest_Voronoi_volume_A3": 16.1, "largest_move_of_the_host_A": 0.1, "guest_Bader_charge_e": -2.04}}], "at_the_boundary": [{"form": "in place of Al, on the plane (the roomiest site)", "such_places_per_nm2": 1.81, "r²SCAN": {"site_without_the_guest": {"neighbours": "4 Sc at a mean 2.98 Å and 8 Al at a mean 2.94 Å", "Voronoi_volume_A3": 18.5}, "guest_to_neighbours_A": {"Al": [2.81, 2.81, 2.82, 2.82, 2.87, 2.87, 2.87, 2.87], "Sc": [2.89, 2.89, 3.03, 3.03]}, "guest_Voronoi_volume_A3": 17.2, "largest_move_of_the_host_A": 0.11, "guest_Bader_charge_e": -1.81, "segregation_energy_eV": -0.17}}, {"form": "in place of Al, 3.8 Å from the plane", "such_places_per_nm2": 3.61, "r²SCAN": {"site_without_the_guest": {"neighbours": "8 Al at a mean 2.90 Å and 4 Sc at a mean 2.89 Å", "Voronoi_volume_A3": 17.1}, "guest_to_neighbours_A": {"Al": [2.78, 2.78, 2.79, 2.79, 2.82, 2.82, 2.84, 2.84], "Sc": [2.9, 2.92, 2.92, 2.93]}, "guest_Voronoi_volume_A3": 16.2, "largest_move_of_the_host_A": 0.12, "guest_Bader_charge_e": -1.9, "segregation_energy_eV": 0.03}}, {"form": "in place of Al, 1.4 Å from the plane", "such_places_per_nm2": 3.61, "r²SCAN": {"site_without_the_guest": {"neighbours": "7 Al at a mean 2.88 Å and 4 Sc at a mean 2.89 Å", "Voronoi_volume_A3": 17.8}, "guest_to_neighbours_A": {"Al": [2.68, 2.8, 2.8, 2.86, 2.86, 2.87, 2.88], "Sc": [2.89, 2.92, 2.92, 2.94]}, "guest_Voronoi_volume_A3": 17.3, "largest_move_of_the_host_A": 0.14, "guest_Bader_charge_e": -1.86, "segregation_energy_eV": 0.07}}, {"form": "in place of Al, 2.6 Å from the plane", "such_places_per_nm2": 3.61, "r²SCAN": {"site_without_the_guest": {"neighbours": "8 Al at a mean 2.92 Å and 4 Sc at a mean 2.88 Å", "Voronoi_volume_A3": 17.4}, "guest_to_neighbours_A": {"Al": [2.77, 2.77, 2.85, 2.85, 2.86, 2.87, 2.87, 2.87], "Sc": [2.86, 2.91, 2.92, 2.93]}, "guest_Voronoi_volume_A3": 16.6, "largest_move_of_the_host_A": 0.12, "guest_Bader_charge_e": -1.71, "segregation_energy_eV": 0.12}}, {"form": "in place of Al, 3.9 Å from the plane (the tightest site)", "such_places_per_nm2": 7.22, "r²SCAN": {"site_without_the_guest": {"neighbours": "4 Sc at a mean 2.86 Å and 8 Al at a mean 2.90 Å", "Voronoi_volume_A3": 17.0}, "guest_to_neighbours_A": {"Al": [2.79, 2.79, 2.8, 2.8, 2.8, 2.82, 2.82, 2.85], "Sc": [2.82, 2.9, 2.9, 2.91]}, "guest_Voronoi_volume_A3": 16.0, "largest_move_of_the_host_A": 0.13, "guest_Bader_charge_e": -1.94, "segregation_energy_eV": 0.15}}, {"form": "in place of Al, 1.4 Å from the plane", "such_places_per_nm2": 7.22, "r²SCAN": {"site_without_the_guest": {"neighbours": "8 Al at a mean 2.86 Å and 3 Sc at a mean 2.94 Å", "Voronoi_volume_A3": 17.7}, "guest_to_neighbours_A": {"Al": [2.64, 2.75, 2.76, 2.79, 2.82, 2.83, 2.83, 2.85], "Sc": [2.92, 2.93, 2.97]}, "guest_Voronoi_volume_A3": 16.6, "largest_move_of_the_host_A": 0.16, "guest_Bader_charge_e": -2.31, "segregation_energy_eV": 0.25}}], "lowest_form": {"segregation_energy_eV": {"r²SCAN": -0.17, "PBEsol": -0.11, "RPBE": -0.05}, "agreement": "In r²SCAN and PBEsol the boundary binds the guest. In RPBE the value is within 0.05 eV of zero. They span 0.12 eV, or 71% of the largest."}, "cohesion": {"method": "The cell is parted at the weakest cut that was found for the clean boundary (others may be as weak) by 13 Å of vacuum, with a dipole correction, and relaxed. The change in the work of separation is the guest's energy on the faces less that in its lowest form at the boundary (Rice and Wang's measure), so a positive one strengthens it and a negative one embrittles it. This is ideal brittle parting, with no plasticity, and it matters only as far as the guest gathers there. r²SCAN relaxed 6 of the potential's forms on the faces.", "lab_check": "Too few measurements could be compared to pass or fail our changes to cohesion in conducting compounds. r²SCAN had the right sign for 0 of 2 guests that mechanical tests find to strengthen NiAl's boundaries, or for 2 of 2 with the guest left where the cut finds it. No other compound was checked.", "with_the_guest_in_its_lowest_form_on_or_just_under_either_face": {"form": "in place of Al, 2.4 Å beneath the outermost plane of a face that ends in Al and Sc", "r²SCAN": {"site_without_the_guest": {"neighbours": "8 Al at a mean 2.90 Å and 4 Sc at a mean 2.88 Å", "Voronoi_volume_A3": 17.1}, "guest_to_neighbours_A": {"Al": [2.78, 2.79, 2.8, 2.81, 2.81, 2.84, 2.84, 2.86], "Sc": [2.79, 2.87, 2.94, 2.94]}, "guest_Voronoi_volume_A3": 16.2, "largest_move_of_the_host_A": 0.23, "guest_Bader_charge_e": -1.91, "change_in_work_function_eV": 0.0, "segregation_energy_eV": 0.14}, "change_in_work_of_separation_eV_per_guest": {"r²SCAN": 0.31, "PBEsol": 0.23, "RPBE": 0.25}, "at_this_coverage": {"r²SCAN": {"J_m2": 0.04, "percent_of_the_clean_work": 1.7}}, "agreement": "The methods agree on the sign. In r²SCAN, PBEsol and RPBE it raises the work of separation of the boundary. They span 0.08 eV, or 26% of the largest."}, "with_the_guest_left_where_that_cut_finds_it": {"form": "1.5 Å beneath the outermost plane of a face that ends in Al and Sc, though open to the vacuum, with one Al site left empty 1.5 Å away", "r²SCAN": {"site_without_the_guest": {"neighbours": "4 Al at a mean 2.78 Å and 3 Sc at a mean 2.92 Å"}, "guest_off_that_site_A": 1.53, "guest_to_neighbours_A": {"Al": [2.52, 2.52, 2.56, 2.56, 2.58], "Sc": [3.05, 3.06, 3.07, 3.57, 3.65, 3.69, 3.8]}, "largest_move_of_the_host_A": 0.59, "change_in_work_function_eV": -0.06, "segregation_energy_eV": 0.68}, "change_in_work_of_separation_eV_per_guest": {"r²SCAN": 0.85, "PBEsol": 0.94, "RPBE": 0.75}, "at_this_coverage": {"r²SCAN": {"J_m2": 0.12, "percent_of_the_clean_work": 4.8}}, "agreement": "The methods agree on the sign. In r²SCAN, PBEsol and RPBE it raises the work of this parting, which isn't the easiest. They span 0.19 eV, or 20% of the largest."}}, "structure": {"about": "The lowest form at the boundary, relaxed in r²SCAN, in Å, from the guest outwards. The boundary is normal to z.", "cell": [[11.559, 0.0, 0.0], [-2.89, 9.584, 0.0], [0.0, 0.0, 27.679]], "atoms": "W 0.00 0.00 0.00; Al 1.36 2.07 1.34; Al -1.36 2.07 -1.34; Al -1.36 2.07 1.34; Al 1.36 2.07 -1.34; Al 1.38 -0.44 2.47; Al 1.39 -0.44 -2.48; Al -1.39 -0.44 -2.48; Al -1.39 -0.44 2.48; Sc 2.89 -0.12 0.00; Sc -2.89 -0.12 0.00; Sc -0.01 -2.68 1.42; Sc 0.00 -2.68 -1.42; Al 0.00 1.68 -3.83; Al 0.00 1.68 3.83; Al -2.90 -2.70 -1.39; Al 2.89 -2.71 1.38; Al -2.91 -2.70 1.38; Al 2.90 -2.71 -1.38; Al -1.40 4.69 0.00; Al 1.42 4.69 0.00; Al 4.32 2.14 1.35; Al 4.33 2.14 -1.35; Al -4.33 2.14 -1.35; Al -4.33 2.14 1.35; Al 4.30 -0.47 2.56; Al -4.31 -0.47 -2.56; Al -4.31 -0.48 2.56; Al 4.31 -0.47 -2.56; Sc 0.01 4.31 -2.63; Sc 0.00 4.31 2.63; Sc 2.88 1.67 3.85; Sc 2.89 1.67 -3.85; Sc -2.89 1.68 -3.84; Sc -2.89 1.68 3.85; Al 1.45 -3.10 3.83; Al -1.45 -3.10 -3.83; Al 1.45 -3.10 -3.83; Al -1.46 -3.10 3.83; Sc 0.00 -0.93 -5.06; Sc 0.00 -0.93 5.06; Al 2.88 4.23 2.54; Al 2.88 4.23 -2.54; Al -2.88 4.25 -2.54; Al -2.88 4.25 2.54; Al -5.78 0.01 0.00; Al -2.88 -0.93 -5.05; Al 2.88 -0.94 5.05; Al -2.89 -0.93 5.05; Al 2.89 -0.94 -5.05; Al -4.39 4.71 0.00; Sc 5.77 -2.69 1.47; Al -1.45 3.86 -5.07; Al 1.45 3.85 5.07; Al -1.45 3.86 5.07; Al 1.45 3.85 -5.07; Sc 5.78 -2.69 -1.47; Al -4.34 -3.13 -3.85; Al -1.44 1.24 -6.31; Al 4.34 -3.12 3.85; Al 1.44 1.23 6.31; Al 1.45 1.23 -6.31; Al 4.34 -3.12 -3.85; Al -1.45 1.24 6.31; Al -4.34 -3.13 3.85; Al -5.78 1.67 -3.81; Al -5.78 1.67 3.81; Al 0.00 -3.54 -6.30; Al 0.00 -3.54 6.31; Sc -5.78 4.30 -2.62; Sc -5.79 4.30 2.62; Al 4.33 3.85 5.07; Al -4.33 3.85 -5.07; Al 4.33 3.85 -5.07; Al -4.34 3.85 5.07; Sc 5.78 -0.93 5.04; Sc 5.78 -0.93 -5.03; Al 4.34 1.24 6.31; Al -4.34 1.24 -6.31; Al 4.34 1.24 -6.31; Al -4.34 1.24 6.31; Sc 2.88 -3.54 6.30; Sc -2.88 -3.55 -6.30; Sc 2.89 -3.54 -6.30; Sc -2.89 -3.54 6.30; Al -1.44 -1.37 -7.54; Al 1.45 -1.37 -7.54; Al -1.45 -1.37 7.54; Al 1.44 -1.37 7.54; Al 0.00 3.42 -7.53; Al 0.00 3.42 7.53; Al -7.20 4.71 0.00; Sc -2.89 3.42 -7.53; Sc 2.89 3.42 7.54; Sc 2.89 3.42 -7.54; Sc -2.89 3.42 7.53; Al -4.33 -1.36 -7.53; Al 4.33 -1.37 7.53; Al 4.34 -1.37 -7.53; Al -4.34 -1.37 7.53; Sc 0.00 0.80 -8.80; Sc 0.00 0.80 8.80; Al 5.78 -3.55 6.31; Al 5.78 -3.54 -6.31; Al -2.89 0.81 -8.79; Al 2.89 0.81 8.79; Al 2.89 0.81 -8.79; Al -2.89 0.81 8.79; Al -1.45 -3.98 -8.77; Al 1.45 -3.98 -8.77; Al 1.45 -3.98 8.77; Al -1.45 -3.98 8.77; Al -5.78 3.42 -7.53; Al -5.78 3.42 7.53; Al 0.00 -1.81 -10.03; Al 0.00 -1.81 10.03; Al -1.45 2.99 -9.99; Al 1.45 2.99 -9.99; Al 1.44 2.99 9.99; Al -1.45 2.99 9.99; Al 4.33 -3.98 -8.77; Al -4.33 -3.98 -8.77; Al 4.33 -3.98 8.77; Al -4.33 -3.98 8.77; Sc -5.78 0.80 -8.80; Sc -5.78 0.80 8.81; Sc -2.89 -1.81 -10.01; Sc 2.89 -1.81 -10.01; Sc 2.89 -1.81 10.01; Sc -2.89 -1.81 10.01; Al 4.33 2.99 -9.99; Al -4.33 2.99 -9.99; Al 4.33 2.99 9.99; Al -4.33 2.99 9.99; Al -1.45 0.33 -11.29; Al 1.45 0.33 -11.29; Al -1.46 0.33 11.29; Al 1.45 0.33 11.29; Al 5.78 -1.81 -10.03; Al 5.78 -1.81 10.03; Sc 0.00 -4.45 -11.22; Sc 0.00 -4.45 11.23; Al -4.33 0.33 -11.29; Al 4.33 0.33 -11.29; Al 4.32 0.33 11.29; Al -4.33 0.33 11.29; Al 2.89 -4.39 -11.28; Al -2.89 -4.39 -11.28; Al 2.89 -4.39 11.28; Al -2.89 -4.39 11.28; Sc 0.00 2.54 -12.37; Sc 0.00 2.54 12.37; Al 1.43 -2.29 -12.48; Al -1.44 -2.29 -12.48; Al 1.43 -2.29 12.49; Al -1.44 -2.29 12.49; Al 2.89 2.55 -12.45; Al -2.89 2.55 -12.45; Al 2.89 2.55 12.45; Al -2.89 2.55 12.45; Sc 5.78 -4.45 -11.22; Sc 5.78 -4.45 11.22; Al 4.34 -2.29 -12.48; Al -4.35 -2.29 -12.48; Al 4.34 -2.29 12.49; Al -4.35 -2.29 12.49; Al 0.00 -0.15 -13.84; Sc -5.78 2.54 -12.37; Sc -5.78 2.54 12.37; Sc 2.89 -0.03 -13.84; Sc -2.89 -0.03 -13.84; Al 1.48 4.71 -13.84; Al -1.48 4.71 -13.84; Al 5.78 -0.15 -13.84; Al 4.30 4.71 -13.84; Al -4.30 4.71 -13.84"}, "run_times": ["relaxations with the learned potential PET-MAD, which propose the guest's sites, 3 runs (108 to 176 atoms): 74 to 204 s each on 16 vCPUs (Intel Xeon).", "r²SCAN relaxation, 19 runs (108 to 176 atoms): 29 to 682 s each on 8 vCPUs (AMD EPYC, Intel Xeon).", "r²SCAN single point, with a search for lower electronic states, in the DFT code, 2 runs (108 atoms): 216 to 270 s each on 8 vCPUs (AMD EPYC).", "PBEsol stresses of the perfect crystal, for its lattice, in the DFT code (4 atoms): 5 s on 16 vCPUs (AMD EPYC).", "PBEsol single point, with a search for lower electronic states, in the DFT code, 2 runs (108 atoms): 108 to 139 s each on 8 vCPUs (AMD EPYC).", "RPBE stresses of the perfect crystal, for its lattice, in the DFT code (4 atoms): 5 s on 16 vCPUs (AMD EPYC).", "RPBE single point, with a search for lower electronic states, in the DFT code, 2 runs (108 atoms): 106 to 183 s each on 8 vCPUs (AMD EPYC).", "r²SCAN single point, with a search for lower electronic states, in the DFT code, 10 runs (176 atoms): 605 to 2,360 s each on 16 vCPUs (AMD EPYC, Intel Xeon, Intel Xeon 6975P-C).", "PBEsol single point, with a search for lower electronic states, in the DFT code, 2 runs (176 atoms): 410 to 477 s each on 16 vCPUs (Intel Xeon).", "RPBE single point, with a search for lower electronic states, in the DFT code, 2 runs (176 atoms): 337 to 732 s each on 16 vCPUs (Intel Xeon).", "r²SCAN single point, with a search for lower electronic states, in the DFT code (176 atoms): 45 s on one H200.", "PBEsol single point, with a search for lower electronic states, in the DFT code, 3 runs (176 atoms): 26 to 28 s each on one H100.", "RPBE single point, with a search for lower electronic states, in the DFT code, 3 runs (176 atoms): 25 to 30 s each on one H100."]}